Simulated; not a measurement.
{"formula": "LiH2AsO4", "space_group": "Pna2_1", "property": "surface energy and band edges", "of": {"face": "(0 1 0)", "termination": "Li, with 2 O at 0.20 Å beneath it as cut"}, "method": {"name": "r²SCAN on a slab, with HSE06 for the band edges that are marked so", "program": "dft", "known_error": "In our tests on ten faces, ionisation energies were on average 0.4 eV off in HSE06 and 0.8 in r²SCAN, and up to 1.1 and 1.7 too low (MgO), and seven faces' affinities 0.3 and 0.4 eV off on average, and up to 0.9 and 1.2; the surface energy is untested."}, "notes": ["The band edges are the crystal's own, and leave out the face's states in the gap.", "The slab is bare and stoichiometric. A learned potential (PET-OMat) chose its cut and starting positions, from which r²SCAN relaxed it, with its middle held. A reconstruction may have been missed.", "The remaining notes are on the crystal's structure and ground state.", "The gap in r²SCAN is typically 20 to 30% too narrow, by our tests."], "caution": "Some of these results are doubtful; see the notes after them.", "structure": {"cell": {"a": 6.401, "b": 7.711, "c": 7.308}, "sites": [["Li", "4a", 0.0182, 0.2148, 0], ["H", "4a", 0.016, 0.8786, 0.0574], ["H", "4a", 0.0168, 0.3633, 0.3276], ["As", "4a", 0.1976, 0.5799, 0.1739], ["O", "4a", 0.0596, 0.0114, 0.5971], ["O", "4a", 0.0785, 0.3808, 0.2001], ["O", "4a", 0.0778, 0.691, 0.0097], ["O", "4a", 0.2191, 0.6864, 0.3694]], "relaxed_in": "r²SCAN", "starting_structure": "a measured one from the Crystallography Open Database", "slab": {"atoms": 192, "thickness_A": 23.1, "surface_cell": {"a": 6.4, "b": 14.62, "gamma": 90.0}}}, "values": {"surface_energy_J_per_m2": 0.42, "ionisation_energy_eV": 7.99, "electron_affinity_eV": 2.97, "ionisation_energy_hse06_eV": 8.89, "electron_affinity_hse06_eV": 2.59, "gap_at_face_eV": 4.52, "filled_surface_states_above_valence_top_eV": 0.5, "tensile_surface_stress_averaged_over_directions_N_per_m": 0.6, "outer_atoms_move_out_from_slab_middle_A": {"Li": {"least": -0.67, "greatest": -0.12}}}, "ground_state": {"method": "r²SCAN", "program": "dft", "energy_above_hull_meV_per_atom": 5, "magnetic_order": "none"}, "notes_on_the_results": {"notes": ["Relaxing forms new H–O bonds of 1.02 Å in place of severed ones, and doubles the face's cell.", "It moves Li atoms by up to 2.2 Å, so the values are of a face that has rearranged, and may no longer end as it was cut.", "The cut breaks 8.6 Li–O (1.95 to 1.98 Å) bonds per nm², besides 4.3 H–O (1.54 Å) contacts, for the two new faces together."]}, "run_times": {"this_property": ["The learned potential PET-OMat, first guess at the structure, which DFT may not use (32 atoms): 16 s on 4 vCPUs (Intel Xeon).", "The learned potential PET-OMat, screening and relaxations of candidate slabs, 4 runs: from 3.9 min (at most 128 atoms, 1 face) to 19 min (at most 128 atoms, 12 faces) on 16 vCPUs, summing to 39 min.", "r²SCAN relaxation in a fixed cell, 2 runs (96 atoms, 6 k-points, cell with vacuum): 52 s (8 steps) and 1.7 min (13 steps) on 16 vCPUs (AMD EPYC).", "r²SCAN single point, 2 runs (96 atoms, 6 k-points, cell with vacuum): 21 to 27 s each on 16 vCPUs (AMD EPYC).", "r²SCAN single point, 2 runs (32 atoms): 14 s (30 k-points) and 30 s (36 k-points) on 4 vCPUs.", "r²SCAN relaxation in a fixed cell, 4 runs (cell with vacuum): from 39 s (64 atoms, 9 k-points, 9 steps) to 2.6 min (192 atoms, 6 k-points, 8 steps) on 16 vCPUs (AMD EPYC), summing to 5.4 min.", "r²SCAN single point, 7 runs: from 12 s (64 atoms, 4 k-points, cell with vacuum) to 1.8 min (192 atoms, 8 k-points, cell with vacuum) on 16 vCPUs (AMD EPYC), summing to 4.2 min.", "r²SCAN single point with band energies, 2 runs (cell with vacuum): 77 s (96 atoms, 9 k-points, bands at 20 k-points) and 4.2 min (192 atoms, 8 k-points, bands at 17 k-points) on 16 vCPUs (AMD EPYC).", "r²SCAN single point with band energies, 2 runs (32 atoms, bands at 1 k-point): 15 s (3×3×3 k-mesh) and 15 s (24 k-points) on 4 vCPUs (AMD EPYC).", "HSE06 single point, 3 runs: from 20 s (32 atoms, 3×3×3 k-mesh) to 89 s (128 atoms, 2 k-points, cell with vacuum) on 16 vCPUs (AMD EPYC), summing to 2.6 min.", "Together these used 16 vCPU-hours.", "These runs were for 4 cuts of its faces together."]}}